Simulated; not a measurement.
{"formula": "Ba6Nb2O11", "space_group": "P1", "property": "spontaneous polarisation and its reversal", "method": {"name": "r²SCAN, by the Berry phase along a path from a relaxed non-polar structure, at 0 K", "program": "The DFT code, with our own scripts for that structure, the path, the branch and the barrier", "known_error": "In our tests on 22 ferroelectric phases, the polarisation at 0 K was typically 28% from the one measured at finite temperature and usually too high, by half or more in all five with barriers under 5 meV per atom. At worst it was 6.6 times the measured one in SrBi₂Ta₂O₉ and 3.5 times in Sn₂P₂S₆, or 1.9 and 2.3 times other published values, which we took up only after seeing those misses. No measurement tests the barrier or the field."}, "notes": ["The polarisation is the change from the reference, a non-polar structure halfway to the reversed crystal, on the one branch that the Berry phase follows over 8 points of a path from there to the crystal, which are interpolated and not relaxed. It is the charge that this route carries, and one that moves other atoms, or turns whole molecules, can give another size or the opposite sign.", "The components add as vectors along the cell's oblique axes, and so aren't projections.", "The reference was relaxed with its symmetry held, and is given with its own axes, origin and order of sites.", "The ideal field comes from the path's steepest slope of the energy against the polarisation, with the whole crystal turning over at once. Real crystals switch at far lower fields, by moving the walls between domains, if they don't break down first.", "Of four far references that were found, DFT was given only the two that a learned potential, PET-OMat, chose after relaxing each itself. No value here is the potential's.", "References were sought only in the crystal's primitive cell. An antipolar order that needs a larger cell wasn't tried, and could lie far lower, even below the crystal.", "The remaining notes are on the crystal's structure and ground state.", "In a wide-gap oxide of Ti, V, Nb, Ta, Mo or W, the gap in r²SCAN is typically 0 to 15% below the measured edge of absorption, by our tests."], "caution": "Some of these results are doubtful; see the notes after them.", "structure": {"cell": {"a": 6.188, "b": 6.196, "c": 20.402, "alpha": 91.09, "beta": 97.44, "gamma": 119.54}, "sites": [["Ba", "1a", 0, 0, 0], ["Ba", "1a", 0.0391, 0.4949, 0.6838], ["Ba", "1a", 0.1097, 0.0774, 0.1837], ["Ba", "1a", 0.1797, 0.0384, 0.3732], ["Ba", "1a", 0.2681, 0.6294, 0.8735], ["Ba", "1a", 0.3885, 0.1807, 0.7159], ["Ba", "1a", 0.4752, 0.7615, 0.2161], ["Ba", "1a", 0.5282, 0.7223, 0.4058], ["Ba", "1a", 0.6174, 0.2939, 0.9053], ["Ba", "1a", 0.659, 0.8078, 0.5894], ["Ba", "1a", 0.7249, 0.3666, 0.0888], ["Ba", "1a", 0.9385, 0.4379, 0.5006], ["Nb", "1a", 0.2952, 0.1173, 0.5447], ["Nb", "1a", 0.3641, 0.6821, 0.0447], ["Nb", "1a", 0.7561, 0.3992, 0.2947], ["Nb", "1a", 0.8281, 0.8347, 0.7946], ["O", "1a", 0.0058, 0.5313, 0.3712], ["O", "1a", 0.0275, 0.4567, 0.9885], ["O", "1a", 0.1259, 0.8378, 0.6024], ["O", "1a", 0.1973, 0.9927, 0.8256], ["O", "1a", 0.1991, 0.7991, 0.1048], ["O", "1a", 0.2346, 0.3456, 0.6014], ["O", "1a", 0.3136, 0.4092, 0.1038], ["O", "1a", 0.3648, 0.8955, 0.4895], ["O", "1a", 0.4165, 0.9578, 0.9868], ["O", "1a", 0.4411, 0.4004, 0.2946], ["O", "1a", 0.4591, 0.6219, 0.7634], ["O", "1a", 0.4641, 0.387, 0.4854], ["O", "1a", 0.5226, 0.5571, 0.985], ["O", "1a", 0.5734, 0.0609, 0.3259], ["O", "1a", 0.6245, 0.2343, 0.6042], ["O", "1a", 0.7032, 0.9018, 0.0988], ["O", "1a", 0.7678, 0.9583, 0.8715], ["O", "1a", 0.8066, 0.2653, 0.2181], ["O", "1a", 0.8288, 0.5202, 0.7948], ["O", "1a", 0.8851, 0.738, 0.2636], ["O", "1a", 0.8872, 0.01, 0.7181], ["O", "1a", 0.9589, -0.0014, 0.4858]], "relaxed_in": "r²SCAN", "starting_structure": "a guess, made by putting other elements into another crystal's structure, and relaxing or resizing it with learned potentials"}, "values": {"spontaneous_polarisation_μC_per_cm2": 8.3, "switching_barrier_upper_bound_meV_per_atom": 28.7, "polar_well_depth_upper_bound_meV_per_atom": -0.7, "ideal_switching_field_upper_bound_MV_per_cm": 127, "its_components_along_the_axes_μC_per_cm2": {"a": 7.7, "b": 8.7, "c": -0.1}, "quanta_between_branches_μC_per_cm2": {"a": 14.8, "b": 14.8, "c": 48.7}, "shifts_along_the_polarisation_Å": {"Ba1": 0.38, "Ba2": -0.33, "Ba3": 0.19, "Ba4": 0.05, "Ba5": 0.61, "Ba6": -0.34, "Ba7": 0.18, "Ba8": 0.04, "Ba9": 0.48, "Ba10": -0.09, "Ba11": 0.28, "Ba12": -0.02, "Nb1": -0.09, "Nb2": 0.33, "Nb3": 0.11, "Nb4": -0.3, "O1": 0.03, "O2": 0.37, "O3": -0.15, "O4": 0.32, "O5": 0.27, "O6": -0.07, "O7": 0.27, "O8": -0.06, "O9": 0.39, "O10": 0.12, "O11": -0.95, "O12": -0.05, "O13": 0.34, "O14": 0.06, "O15": -0.15, "O16": 0.28, "O17": -0.43, "O18": 0.18, "O19": 0.18, "O20": 0.14, "O21": -1.03, "O22": -0.05}, "reference_band_gap_eV": 3.88, "reference_energy_above_the_crystal_meV_per_atom": -0.7, "reference_structure": {"space_group": "C2/c", "cell": {"a": 10.868, "b": 6.13, "c": 20.329, "beta": 97.88}, "sites": [["Ba", "8f", 0.0734, 0.2473, 0.4553], ["Ba", "8f", 0.1117, 0.2416, 0.6388], ["Ba", "8f", 0.2151, 0.2494, 0.8283], ["Nb", "4c", 0.25, 0.25, 0], ["Nb", "4e", 0, 0.3194, 0.25], ["O", "4e", 0, 0.6367, 0.25], ["O", "8f", 0.0343, 0.1698, 0.1733], ["O", "8f", 0.0886, 0.3119, 0.9415], ["O", "8f", 0.1635, 0.0426, 0.0542], ["O", "8f", 0.1817, 0.3432, 0.2822], ["O", "8f", 0.2172, 0.4976, 0.061]]}}, "ground_state": {"method": "r²SCAN", "program": "dft", "energy_above_hull_meV_per_atom": 0, "magnetic_order": "none"}, "notes_on_the_results": {"notes": ["The shifts of the crystal's sites run from the reference to the crystal, and are measured from the mean of the O atoms. The largest shift in any direction is 1.38 Å, of O.", "Barrier to reversal: at most 28.7 meV per atom, which is the rise out of the reference, since that lies lower. The crystal needs only 28.1 meV per atom, or less, to fall into it, over a hump at 40% of the way. The points between the two are interpolated and not relaxed, and another route could be easier.", "The path has a gap at every point that was calculated.", "Another reference, in space group P-1, lies 154 meV per atom above the crystal. Its unrelaxed path's barrier is 154 meV per atom. By that route the polarisation would be 6.7 μC/cm² along [−1 −0.86 0], since other atoms end in other places, and so more or less charge is carried across the crystal.", "The search went on to far references, which take a large shear, or a shift of over 1.2 Å for some atom or 0.56 Å as a root mean square. Their paths' values are printed only for comparison, since a real crystal may well not switch by so long a route.", "A far one, in space group P-1, lies 39.1 meV per atom above the crystal. Its unrelaxed path's barrier is 106 meV per atom, and it carries 34.0 μC/cm².", "A far one, in space group P-1, lies 41.2 meV per atom above the crystal. Its unrelaxed path's barrier is 163 meV per atom, and it carries 30.4 μC/cm².", "The reference lies below the crystal, so the crystal is at best metastable."]}, "run_times": {"this_property": ["r²SCAN relaxation, 6 runs (38 atoms): from 29 s (16 k-points, 14 steps) to 77 s (16 k-points, 16 steps) on 16 vCPUs, summing to 4.5 min.", "r²SCAN single point, 3 runs (38 atoms, 60 k-points): 16 to 61 s each on 16 vCPUs, summing to 1.9 min.", "r²SCAN single point with band energies, 12 runs (38 atoms, 16 k-points): from 14 s (bands at 32 k-points) to 1.8 min (bands at 79 k-points) on 16 vCPUs, summing to 7.9 min.", "r²SCAN single point with Berry-phase polarisation, 34 runs (38 atoms, 32 k-points): 12 to 75 s each on 16 vCPUs, summing to 19 min.", "The learned potential PET-OMat, screening of polarisation-switching paths (38 atoms, 4 paths): 79 s on 4 vCPUs (AMD EPYC).", "Together these used 8.8 vCPU-hours."]}}